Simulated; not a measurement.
{"formula": "LiBaAs", "space_group": "P-6m2", "property": "point defect", "of": {"defect": "Eu on Li's site"}, "method": {"name": "HSE06 supercell at one k-point, with the atoms held where r²SCAN+rVV10 left them after a search in PBEsol, and corrected for its size", "program": "VASP 6.6.1, with our DFT code for the band gap and the permittivities, and pydefect 0.10.1 for the correction", "known_error": "Levels of a 4f shell weren't checked against measurement, but in r²SCAN Eu's lay 1.1 and 2.9 eV nearer the valence band, in two crystals, than an empirical model of spectra puts them."}, "notes": ["Charges from +2 to 0 were calculated, in a supercell of 48 atoms whose images lie 11.9 Å apart. There, at one mean-value k-point, away from Γ, VASP relaxed ten defect structures with PBEsol, and then, with r²SCAN+rVV10, the best at each charge that the defect held. A relaxation stops, often at its first step in the second functional, once it is predicted to gain under 4 meV more in the first or 8 meV in the second, and that gain is counted. One that runs out of steps may have up to 50 meV left. The size correction (after Kumagai and Oba) uses a static permittivity of 14 to 31 by axis.", "Each charge's spin was set by Hund's rule. Only the nearest neighbours are listed, so longer bonds may be left out.", "The remaining notes are on the crystal's structure and ground state.", "A real form can lie above another if it is made at high pressure or temperature. DFT can also misrank two forms, as r²SCAN puts rutile above anatase, and hcp Co above bcc."], "caution": "The crystal's structure or ground state is in some doubt; see the notes after the results.", "values": {"host_band_gap_eV": 1.22, "stable_charges": [1, 0], "further_charges_may_be_stable": true, "transition_levels": [{"charges": "+1/0", "above_valence_band_eV": 0.81, "below_conduction_band_eV": 0.42}]}, "structure": {"cell": {"a": 4.506, "c": 4.571}, "sites": [["Li", "1a", 0, 0, 0], ["Ba", "1d", "1/3", "2/3", 0.5], ["As", "1e", "2/3", "1/3", 0]], "relaxed_in": "r²SCAN+rVV10", "starting_structure": "a calculated one from the Materials Project"}, "ground_state": {"method": "r²SCAN+rVV10", "program": "our DFT code", "energy_above_hull_meV_per_atom": 44, "magnetic_order": "none"}, "notes_on_the_results": {"notes": ["VASP then ran HSE06 on three of the defect's structures and on the perfect cell, with the atoms held. Those are the states that were stable in r²SCAN or might become so, with any other spin that lay lowest in PBEsol but that neither of the two could hold, and the hybrid hasn't tested any other charge. The valence-band top is the perfect cell's highest level, moved by r²SCAN's step from its k-point to the true top, and the gap of 1.2 eV is HSE06's by our DFT code.", "As the Fermi level rises through the gap, the defect's charge goes from +1 to 0. (+1/0) lies 0.81 eV above the valence-band top and 0.42 eV below the conduction-band bottom. No negative state was found to be stable in the gap.", "Counting from the valence-band top, the study from r²SCAN+rVV10's energies, in the same gap, has (+1/0) at 0.68 eV.", "At a charge of +1, with seven unpaired electrons and 98% of the atoms' spin on one Eu, it has 3 As at 2.86 Å and 3 Ba at 3.27 Å, where Li had 3 As at 2.60 Å and 3 Ba at 3.46 Å, and lies 0.8 Å off the site. At a charge of 0, with eight unpaired electrons and 96% of the atoms' spin on one Eu, it has 3 As at 2.84 Å, where Li had 3 As at 2.60 Å.", "Where Eu has a partly filled d or f shell, its levels are less sure, since its structures and spins come from semilocal functionals, and a hybrid too can misplace such a shell. Spin–orbit coupling is left out, though it is strong in the f shell of Eu. No run was made at a negative charge, since the search stops where PBEsol shows no level of the defect's own for more electrons, so such a state isn't ruled out.", "The remaining notes are on the crystal's structure and ground state.", "The crystal lies 44 meV per atom above another structure of this formula, one built by analogy with a form of LiBaP, in space group P6_3/mmc.", "At its size, the gap in r²SCAN+rVV10 is typically 20 to 40% too narrow, by our tests, and can be under half the real one."]}, "run_times": {"this_property": ["Our DFT code, r²SCAN single point, 2 runs (3 atoms): 7 s (5×5×5 k-mesh) and 7 s (8×8×8 k-mesh) on 4 vCPUs (AMD EPYC).", "Our DFT code, r²SCAN single point with band energies, 2 runs (3 atoms, 7×7×7 k-mesh): 7 s (bands at 3 k-points) and 11 s (bands at 133 k-points) on 4 vCPUs (AMD EPYC).", "Our DFT code, HSE06 single point with band energies (3 atoms, 6×6×6 k-mesh, bands at 1 k-point): 21 s on 16 vCPUs (AMD EPYC).", "Our DFT code, r²SCAN single point with band energies (3 atoms, 7×7×7 k-mesh, bands at 4 k-points): 8 s on 4 vCPUs (Intel Xeon).", "Our DFT code, r²SCAN DFPT Γ-point phonons, permittivity and Born charges with their ground state (3 atoms, 7×7×7 k-mesh, further k-points of its own for the field's response): 59 s on 4 vCPUs (Intel Xeon).", "pydefect, finite-size charge corrections, 10 runs: 2 s each on 4 vCPUs (AMD EPYC), summing to 20 s.", "Its runs, timed or not, include those on the perfect crystal, and the semilocal search for the defect's structures."]}}